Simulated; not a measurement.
{"film": "amorphous In–Sb oxide (In:Sb = 5:1)", "defect": "one added H", "series": "Added H atoms in amorphous In–Sb oxide (In:Sb = 5:1), from site to site", "method": "Plane-wave PAW DFT in our DFT code, at the one k-point (¼, ¼, ¼) and at the film's own fixed lattice. r²SCAN found the structures, with the middle of a smooth cutoff at 330 eV in the searches and then at 540 eV. HSE06, DD-PBE0 and HISS are single points at those structures, at 510 eV. DD-PBE0 has 1/ε∞ = 0.25 of exact exchange, by the film's calculated ε∞, and HISS is a double range-separated hybrid. An even number of electrons was relaxed without spin, and then tested for a lower magnetic state in r²SCAN, but in the hybrids only at saddles with a narrow gap. \"HSE06, relaxed\" is no single point, but has each structure converged again in HSE06. At each charge DFT relaxed starting structures about the site, and for a full shell that stayed there a learned potential proposed more. The lowest form at the site was taken, which needn't be the lowest in the cell. Where hops were searched, it then settled, step by step, into any lower minimum that it reaches with its electrons kept, either over less than 0.2 eV or, if that minimum is no hop away, by a way no higher than its lowest hop. Values are for the settled form unless they say otherwise. H was searched throughout one sphere, of radius 3.5 Å about an O, so its forms lie at different places. At +1 it's a hydroxyl. At −1 it was searched as H⁻ on metal, and separately as a hydroxyl beside two electrons that metals trap within 4.2 Å of the H, and a level takes the lower of those in each method unless it says otherwise. That second search mostly began by drawing two metals together as the O between them made way, or by making room for a lone pair on any Sn, Sb or Ge. It had no learned potential, hops or settling, so how fast its form arises is unknown, and charge 0 wasn't started from it. A formation energy has the Fermi level at the conduction edge, counts O from ½O₂ and H from ½H₂ at rest, and has Kumagai and Oba's correction for a charge's images. A level (q/q′) is the Fermi level at which those charges tie. Levels are counted from the same method's conduction edge in the perfect cell, with its atoms at rest, so a negative one is in the gap and a positive one in the band. That edge is at Γ, from a 2×2×2 mesh. Electrons that spread over more than a quarter of the atoms are the band's, and give no value. Atoms' shares and charges, lengths and harmonic wavenumbers are r²SCAN's. A free energy adds the ideal gas and three modes for each atom that comes or goes, and no other change in the film's vibrations or edges. To see whether the glass itself had relaxed, each full shell's form was undone, with any missing O put back in the best of up to 25 holes. A form one hop away wasn't, and may include such a gain. It's the end of one of the lowest few hops, and others may end lower. A metal counts as bonded to O and to H within 2.65 and 2.45 Å for In and 2.55 and 2.25 Å for Sb. A bond to O is broken or made if it passes that by 0.15 Å on both sides. Coordinates are in Å from the O, the vacant site, the H or the middle of two H.", "film's_making": "The film is modelled by 6 cubic and periodic cells of 160 atoms, with no surface and no hydrogen of their own. They're fully oxidised (In at +3, Sb at +5), so no cation dopes them, and they have no carriers. A learned potential cooled each from a melt, at 30 K/ps from 1,900 to 700 K, at no pressure. Its cations began mixed at random, and cells so small can't show whether they would separate. 4 more of this film's cells were dropped for an O–O bond. r²SCAN relaxed the cells to zero pressure, though a cube keeps a shear stress, mostly of 1 to 2 GPa, and aged them: it put a vacancy (neutral, and +2) or a proton at each O, or a hydride beside each metal atom, relaxed, undid that and relaxed again, and kept forms that were over 0.04 eV lower with no O–O or metal–metal bond. A wider search can still find lower ones. A sputtered or ALD film isn't made so, and its structure may differ.", "known_errors": "A random sample of defects was repeated, across some tens of amorphous oxides of In or Sn with various other cations. At the same structures, 34 r²SCAN levels differed in VASP by 0.03 eV, and 70 formation energies by 0.05 (root mean squares; 2 and 4% of the gap). From each method's conduction edge, 136 levels lay on average 0.53 eV higher in r²SCAN than in the RPA with G₀W₀'s edge, and 0.38 higher in HSE06 (20 and 14% of G₀W₀'s gap). DD-PBE0's and HISS's differed from the RPA's by 2 and 4% of it (root mean squares), though their gaps are 19 and 23% wider. None of those was a one-electron level, or that of a hydroxyl's own search. At 16 sites in ten oxides with other cations than In, Ga and Zn, about 50% more starts were added to r²SCAN's search for a hydroxyl at −1. Fourteen kept their energy within 0.05 eV. One came out 0.09 eV higher, and one 0.74 lower, which lowers its level by about a third of r²SCAN's gap. The following tests are of the same methods in amorphous In–Ga–Zn oxides. At 34 sites r²SCAN's search was repeated with twice the effort and another seed. Of their 60 forms, 49 kept their energy within 0.05 eV. Seven came out lower, by up to 0.4 eV (about 30% of r²SCAN's gap), and four higher, by up to 0.75. Forms in five compositions were relaxed again in cells eight times as large, in r²SCAN at the lower cutoff and with no new search. Some bare vacancies then gave their electrons to the band, and fell by 0.4 to 1.5 eV (30% of r²SCAN's gap or more), so the small cell can hold forms that a film wouldn't. They were all three neutral ones whose filled level lay within 0.3 eV of the conduction edge, three of 13 from there to 0.7, and seven of nine at +1 within 0.6, but none of 13 deeper forms. With electrons kept at the defect, 39 levels moved by 0.05 eV (root mean square; 4% of that gap), and 81 formation energies by 0.06, but 20 others, in which more than five atoms move over 0.5 Å, by 0.18 (15%). Those tests were made before the hydroxyl was searched at −1. With about twice the starts its energy stayed within 0.05 eV at 17 of 24 sites, fell at six, by up to 0.3 eV (about 25% of r²SCAN's gap), and rose at one, by 0.4. A site then also starts from the whole cell's other minima, which lowered about one in eight, by a median of 0.3 eV and up to 1.2. Others may be missed by as much. In cells eight times as large, 20 forms with two electrons trapped beside one H were relaxed again too. Five of the nine whose filled level lay over r²SCAN's conduction edge or within 0.3 eV of it gave them to the band, but none of 11 deeper ones. With their electrons kept, their levels moved by 0.05 eV (root mean square; 3% of r²SCAN's gap). With the hydroxyl, 13 r²SCAN levels differed in VASP by 0.02 eV (2% of the gap), and 11 lay on average 0.57 eV over the RPA's, HSE06's 0.36 over, DD-PBE0's 0.04 under and HISS's 0.06 over (19, 12, 1 and 2% of G₀W₀'s gap). The correction for images puts its whole charge at the H, which by a model of two point charges lowers its level by about 0.02 eV.", "lab_check": "Nothing that this method gives for defects in this film has been checked against measurements. Against six measured amorphous oxides with Sn or Mg, HSE06's gaps were on average 31% too narrow, and HISS's and DD-PBE0's 12 and 15% off (root mean squares). What follows is of the same method in oxides of In, Ga and Zn alone. We found no measured thermodynamic level or formation energy of this defect in an amorphous film, so those and their trends with composition are unchecked. r²SCAN and HSE06 make H a shallow donor in crystalline ZnO, In₂O₃ and β-Ga₂O₃, as H or muonium is observed to be, while DD-PBE0 and HISS put its (+1/−1) level 0.3 eV under β-Ga₂O₃'s conduction edge. In dense amorphous InGaZnO₄ each method makes the lowest H⁺ stabler than the lowest H⁻ up to the conduction edge, in all eight cells, and in HSE06 no neutral atom was stable at any of 58 sites, as measured carriers and muons imply. A hydroxyl beside two trapped electrons, which was searched after that check, is stabler than the cell's lowest H⁺ at the edge in one of them in DD-PBE0 and HISS, and in none in r²SCAN or HSE06. With no bar set, H⁻'s filled level there (at the 50 or so sites where it stood out from the valence band) was on average 27% shallower in HSE06 than a measured state that grows with H but may be OH's, and 3 to 6% deeper in HISS and DD-PBE0. Five of hydrogen's harmonic wavenumbers in crystalline ZnO and In₂O₃ were 5.3% from measured ones in r²SCAN (root mean square, with the stretches' anharmonicity taken out), which just misses our bar of 5%. HSE06's gap of amorphous InGaZnO₄ is 21% under measured ones, and DD-PBE0's and HISS's are 8 to 9% over.", "cell": {"atoms": "In50 Sb10 O100", "side_Å": 12.75, "film's_density_g/cm³": 6.74}, "site": "cell 5, site 111, an O that was chosen at random, apart from its cell's others", "cell's_gap_eV": {"r²SCAN": 0.83, "HSE06": 1.83, "DD-PBE0": 2.52, "HISS": 2.81, "HSE06, relaxed": 1.96}, "calculated_static_permittivity_in_the_correction": 16.4, "charges": [{"charge": "+1", "starting_structures": "56, of which 9 went to another place or bonding", "hydrogen_is": "a hydroxyl", "hydrogen": [{"nearest_O_Å": 0.988, "next_O_Å": 1.8, "between_those_O_Å": 2.77, "nearest_O's_metals": "Sb at 2.03 Å (6 O), In at 2.35 Å (7 O)", "Bader_charge_e": 0.62}], "from_the_chosen_site_Å": 2.52, "film's_change": {"furthest_move": "O by 0.59 Å", "move_over_0.5_Å": "1 O", "bonds_broken": "2 In–O", "bonds_made": "2 In–O"}, "atoms_within_3.5_Å_xyz": "H 0.00 0.00 0.00; O 0.61 -0.72 0.29; O -1.43 0.95 -0.55; Sb -0.26 -2.40 -0.46; O 1.15 1.70 -1.41; O -0.85 0.66 2.39; O -1.28 -1.58 -1.87; O -1.94 -1.93 0.76; In 1.51 -0.29 2.42; Sb -0.69 2.39 -1.69; In -3.02 -0.51 -0.62; In -1.93 2.21 1.19; O -0.41 3.26 0.12; O 2.35 1.59 1.80; In 1.69 2.95 0.33; O 1.22 -2.75 -1.64; O 1.33 -0.51 -3.13", "H's_wavenumbers_cm⁻¹": [3296, 1213, 770], "formation_energy_eV": {"r²SCAN": -1.56, "HSE06": -1.51, "DD-PBE0": -1.21, "HISS": -1.2, "HSE06, relaxed": -1.48}, "of_which_the_images'_correction_in_r²SCAN_eV": 0.07, "to_add_for_a_free_energy_eV": {"for its H, against 0.05 bar of H₂": {"250 °C": 0.57}}}, {"charge": "0", "searched_without": "any start from the hydroxyl beside trapped electrons, which with one electron may be a form too, and the lowest", "starting_structures": "2, of which 1 trapped their charge elsewhere in the film and 1 gave electrons to the conduction band", "no_form": "r²SCAN found none here, and the hybrids weren't tried."}, {"charge": "−1", "searched_as": "H⁻ on metal", "starting_structures": "45, of which 14 gave electrons to the conduction band and 4 went to another place or bonding", "hydrogen_is": "H on metal", "hydrogen": [{"nearest_O_Å": 2.492, "its_metals": "In at 1.76 Å (4 O), In at 2.01 Å (4 O)", "Bader_charge_e": -0.4}], "from_the_chosen_site_Å": 1.71, "film's_change": {"furthest_move": "O by 0.92 Å", "move_over_0.5_Å": "6 O and 1 In", "bonds_broken": "4 In–O", "bonds_made": "3 In–O"}, "atoms_within_3.5_Å_xyz": "H 0.00 0.00 0.00; In 1.63 0.61 -0.25; In -1.99 0.04 0.30; O -1.42 2.04 0.15; O 0.53 -2.00 1.51; O 0.88 1.07 2.27; O -1.91 -0.95 -1.59; O 1.19 -0.09 -2.42; O 0.18 -2.49 -1.18; O -1.51 -0.14 2.33; O 2.62 -1.21 -0.29; Sb 0.23 -0.78 3.05; Sb -0.16 -1.44 -2.85; In -0.59 2.56 1.93; Sb 1.68 -2.90 0.02; O 2.30 2.58 -0.54", "H's_wavenumbers_cm⁻¹": [1731, 772, 678], "highest_filled_Kohn–Sham_level_with_over_8%_on_H,_where_near_or_over_the_valence_edge_eV": {"HSE06": -1.92, "DD-PBE0": -2.6, "HISS": -2.79, "HSE06, relaxed": -2.03}, "formation_energy_eV": {"r²SCAN": 1.64, "HSE06": 1.45, "DD-PBE0": 1.14, "HISS": 0.93, "HSE06, relaxed": 1.35}, "of_which_the_images'_correction_in_r²SCAN_eV": 0.11}, {"charge": "−1", "searched_as": "a hydroxyl beside two trapped electrons", "starting_structures": "119, of which 3 went to another place or bonding, 80 gave electrons to the conduction band and 4 trapped their charge elsewhere in the film", "hydrogen_is": "a hydroxyl", "hydrogen": [{"nearest_O_Å": 0.999, "next_O_Å": 1.7, "between_those_O_Å": 2.54, "nearest_O's_metals": "In at 2.11 Å (6 O), In at 2.33 Å (6 O), In at 2.46 Å (5 O)", "Bader_charge_e": 0.62}], "trapped_electrons": {"of_the_highest_filled_level": "Sb with 4 O has 25% (and gains 0.96 e)"}, "from_the_chosen_site_Å": 3.21, "film's_change": {"furthest_move": "O by 1.23 Å", "move_over_0.5_Å": "6 O and 1 Sb", "bonds_broken": "5 In–O and 2 Sb–O", "bonds_made": "2 In–O and 1 Sb–O"}, "atoms_within_3.5_Å_xyz": "H 0.00 0.00 0.00; O 0.97 -0.26 0.00; O -1.18 0.60 1.07; O -1.15 -0.23 -1.78; In 0.54 0.28 2.23; In 0.94 -1.11 -1.93; O 1.19 2.20 1.36; In 2.27 1.80 -0.34; O -0.66 2.72 -1.08; In -1.01 2.68 1.06; O 1.99 0.98 -2.31; Sb -1.97 1.64 -2.10; In -3.16 0.23 1.13; O -1.49 -2.96 0.80; O -0.29 -1.33 3.16", "H's_wavenumbers_cm⁻¹": [3091, 1177, 915], "trapped_electrons'_Kohn–Sham_level_eV": {"r²SCAN": -0.21, "HSE06": -0.86, "DD-PBE0": -1.52, "HISS": -1.49, "HSE06, relaxed": -1.01}, "formation_energy_eV": {"r²SCAN": 0.44, "HSE06": 0.04, "DD-PBE0": -0.27, "HISS": -0.46, "HSE06, relaxed": -0.02}, "of_which_the_images'_correction_in_r²SCAN_eV": 0.08, "relaxed_at_+1,_in_r²SCAN_at_the_lower_cutoff": {"over_the_form_given_at_+1_eV": 1.25, "film's_furthest_atom_from_its_first_place_Å": 1.48}}], "level_(+1/−1)_from_the_conduction_edge_eV": {"r²SCAN": 1.0, "HSE06": 0.78, "DD-PBE0": 0.47, "HISS": 0.37, "HSE06, relaxed": 0.73}, "that_level_with_each_form_at_−1_eV": {"searched as H⁻ on metal": {"r²SCAN": 1.6, "HSE06": 1.48, "DD-PBE0": 1.17, "HISS": 1.07, "HSE06, relaxed": 1.42}, "searched as a hydroxyl beside two trapped electrons": {"r²SCAN": 1.0, "HSE06": 0.78, "DD-PBE0": 0.47, "HISS": 0.37, "HSE06, relaxed": 0.73}}, "stable_charge_at_the_conduction_edge,_before_any_hop": {"r²SCAN": "+1", "HSE06": "+1", "DD-PBE0": "+1", "HISS": "+1", "HSE06, relaxed": "+1"}, "those_methods_agree_on_it": true, "notes": ["In the second form at −1, in r²SCAN, the highest filled level lies over the conduction edge or within 0.3 eV of it, so in a larger cell the band may take its electrons.", "In the second form at −1, the film doesn't go back once the defect is undone, but in r²SCAN stays 0.23 eV over where it began."], "note_on_the_runs": "A run of rough relaxations has up to four, with the time of all and the steps of the longest.", "run_times": ["rough r²SCAN relaxations of a search, in our DFT code, 65 runs (160 to 161 atoms): 75 to 1,791 s each on 4 vCPUs (AMD EPYC, Intel Xeon).", "relaxations with a learned potential, and not DFT, 2 runs (161 atoms): 4 to 6 s each on one shared H100.", "r²SCAN relaxation and single point, in our DFT code, 5 runs (160 to 161 atoms): 178 to 808 s each on 8 vCPUs (AMD EPYC, Intel Xeon).", "single points in HSE06, DD-PBE0, HISS, with the search for lower states, in our DFT code, 4 runs (160 to 161 atoms): 686 to 1,869 s each on 16 vCPUs (AMD EPYC, Intel Xeon).", "HSE06 relaxation and single point, in our DFT code, 4 runs (160 to 161 atoms): 395 to 637 s each on 16 vCPUs (AMD EPYC, Intel Xeon).", "r²SCAN force constants by finite differences, in our DFT code, 3 runs (161 atoms): 183 to 467 s each on 8 vCPUs (AMD EPYC, Intel Xeon).", "the molecule H₂ in each method, in our DFT code (2 atoms): 65 s on one H200.", "single points in r²SCAN, HSE06, DD-PBE0, HISS, with the search for lower states, in our DFT code (160 atoms): 2,870 s on 32 vCPUs (AMD EPYC).", "single points in HSE06, with the search for lower states, in our DFT code (160 atoms): 44 s on one H100."]}